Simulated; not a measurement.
{"formula": "C10H17N5O5", "space_group": "P2_1", "property": "relaxed structure and formation energy", "method": {"name": "r²SCAN+rVV10", "program": "dft", "known_error": "On molecular and organic crystals with hydrogen in our tests, none with a Hubbard U, it put 14 formation energies 0.1 eV per atom below their measured enthalpies, and made volumes 5% too small, on average. Its competing phases and elements may have used any of our builds. Put on one zero, their energies agreed within 0.13 meV per atom in nine of ten, but about one magnetic run in fifty ended in another state."}, "notes": ["The hull is built from a list of measured and predicted phases of these elements, in the same method. Most of those were relaxed by a learned potential and then loosely by DFT, which in a few left the potential's cell as it was.", "The formation energy leaves out zero-point energy, which matters with so much hydrogen, and in our tests those of compounds rich in N–H bonds lay 0.06 to 0.19 eV per atom below their measured enthalpies.", "The cohesive energy is relative to free atoms, and not to free molecules.", "An organic compound can lie far above the hull and still keep, since its bonds change only over high barriers.", "The groups are judged by their atoms' distances, and leave out bonds to metals.", "A label such as C1 counts that element's sites, in the structure's order.", "The formation energy is relative to graphite, H₂ molecules, O₂ molecules and N₂ molecules.", "Our list of phases has no other structure of this formula, so none was compared.", "In a crystal of molecules, the gap in r²SCAN+rVV10 was typically 35 to 45% narrower than by G₀W₀ in our tests."], "caution": "Some of these results are doubtful; see the notes after them.", "structure": {"cell": {"a": 11.582, "b": 4.672, "c": 12.179, "beta": 106.36}, "sites": [["C", "2a", 0.0097, 0, 0.1182], ["C", "2a", 0.0487, 0.6452, 0.2412], ["C", "2a", 0.1295, 0.9307, 0.1449], ["C", "2a", 0.2278, 0.0636, 0.1052], ["C", "2a", 0.2944, 0.3451, 0.4823], ["C", "2a", 0.3007, 0.8836, 0.7865], ["C", "2a", 0.3421, 0.0904, 0.206], ["C", "2a", 0.3472, 0.1672, 0.4044], ["C", "2a", 0.3752, 0.6989, 0.8851], ["C", "2a", 0.4429, 0.2356, 0.1695], ["H", "2a", 0.0329, 0.4806, 0.2978], ["H", "2a", 0.0419, 0.6617, 0.9378], ["H", "2a", 0.014, 0.9602, 0.5157], ["H", "2a", 0.1273, 0.2906, 0.8197], ["H", "2a", 0.1235, 0.7997, 0.5985], ["H", "2a", 0.1996, 0.2749, 0.0688], ["H", "2a", 0.2033, 0.2702, 0.4763], ["H", "2a", 0.2494, 0.9359, 0.0382], ["H", "2a", 0.264, 0.4388, 0.273], ["H", "2a", 0.2907, 0.5703, 0.4583], ["H", "2a", 0.3448, 0.4787, 0.6502], ["H", "2a", 0.3189, 0.5289, 0.9035], ["H", "2a", 0.3552, 0.1178, 0.6337], ["H", "2a", 0.3699, 0.8762, 0.238], ["H", "2a", 0.4063, 0.8356, 0.9601], ["H", "2a", 0.4588, 0.34, 0.6038], ["H", "2a", 0.4823, 0.3497, 0.8515], ["O", "2a", 0.0386, 0.7795, 0.5573], ["O", "2a", 0.2574, 0.1091, 0.8119], ["O", "2a", 0.2888, 0.7974, 0.6846], ["O", "2a", 0.4111, 0.9562, 0.4423], ["O", "2a", 0.4491, 0.4998, 0.1661], ["N", "2a", 0.0397, 0.3159, 0.8198], ["N", "2a", 0.1527, 0.7082, 0.2223], ["N", "2a", 0.3161, 0.2551, 0.2965], ["N", "2a", 0.3692, 0.3158, 0.6019], ["N", "2a", 0.476, 0.5664, 0.8573]], "relaxed_in": "r²SCAN+rVV10", "before_relaxation": {"source": "a measured one from the Crystallography Open Database", "space_group": "P2_1", "cell": {"a": 11.707, "b": 4.712, "c": 12.411, "beta": 104.95}, "sites": [["C", "2a", 0.0154, 0, 0.1288], ["C", "2a", 0.0323, 0.601, 0.2303], ["C", "2a", 0.1249, 0.9051, 0.1435], ["C", "2a", 0.2286, 0.0117, 0.1072], ["C", "2a", 0.2997, 0.3345, 0.4854], ["C", "2a", 0.3057, 0.8445, 0.7904], ["C", "2a", 0.3372, 0.0602, 0.2086], ["C", "2a", 0.3537, 0.1554, 0.4082], ["C", "2a", 0.3785, 0.6526, 0.881], ["C", "2a", 0.4402, 0.2129, 0.1765], ["H", "2a", 0.0077, 0.4458, 0.2677], ["H", "2a", 0.0133, 0.6799, 0.9043], ["H", "2a", 0.0244, 0.994, 0.5061], ["H", "2a", 0.1192, 0.3426, 0.8131], ["H", "2a", 0.1483, 0.8221, 0.5451], ["H", "2a", 0.2039, 0.2012, 0.0764], ["H", "2a", 0.2181, 0.2742, 0.4786], ["H", "2a", 0.2452, 0.8954, 0.0543], ["H", "2a", 0.264, 0.3567, 0.2862], ["H", "2a", 0.3023, 0.5208, 0.4709], ["H", "2a", 0.3268, 0.348, 0.6494], ["H", "2a", 0.3301, 0.4957, 0.8913], ["H", "2a", 0.3643, 0.109, 0.6124], ["H", "2a", 0.3666, 0.8686, 0.2346], ["H", "2a", 0.4025, 0.7588, 0.9491], ["H", "2a", 0.4414, 0.3164, 0.6177], ["H", "2a", 0.4918, 0.3618, 0.8473], ["O", "2a", 0.0646, 0.8182, 0.5405], ["O", "2a", 0.2545, 0.0491, 0.8159], ["O", "2a", 0.3011, 0.7648, 0.6931], ["O", "2a", 0.4102, 0.9374, 0.4391], ["O", "2a", 0.4457, 0.4736, 0.17], ["N", "2a", 0.0438, 0.3128, 0.8177], ["N", "2a", 0.1366, 0.6518, 0.208], ["N", "2a", 0.3071, 0.215, 0.3004], ["N", "2a", 0.3674, 0.3027, 0.6034], ["N", "2a", 0.483, 0.5437, 0.8535]]}}, "values": {"formation_energy_eV_per_atom": -0.427, "energy_above_hull_meV_per_atom": 135, "cohesive_energy_eV_per_atom": 4.62, "band_gap_eV": 4.29, "gap_is_direct": false, "least_direct_gap_eV": 4.49, "density_g_per_cm3": 1.51, "volume_Å3_per_atom": 8.55, "magnetic_order": "none", "covalent_groups_of_non_metals_per_formula_unit": {"C10H15N5O4": 1, "H2O": 1}, "dimensions_of_bonding": 0, "is_polar": true, "nearest_neighbours_Å": {"H–O": 0.97, "H–N": 1.02, "C–H": 1.08, "C–O": 1.24, "C–N": 1.32, "C–C": 1.37}, "neighbours": {"C1": "1 H at 1.08 Å, 1 N at 1.37 Å and 1 C at 1.37 Å (N–C–C 106°)", "C2": "1 H at 1.08 Å and 2 N at 1.32 and 1.34 Å (N–C–N 111°)", "C3": "2 C at 1.37 and 1.49 Å and 1 N at 1.38 Å", "C4": "2 H at 1.09 and 1.10 Å (107° apart) and 2 C at 1.49 and 1.54 Å (C–C–C 110°)", "C5 and C9": "2 H at 1.09 Å (109° apart), 1 N at 1.44 to 1.48 Å and 1 C at 1.51 to 1.53 Å (N–C–C 110 to 112°)", "C6": "2 O at 1.24 and 1.28 Å (125° apart) and 1 C at 1.53 Å", "C7": "1 H at 1.09 Å, 1 N at 1.44 Å and 2 C at 1.52 and 1.54 Å", "C8 and C10": "1 O at 1.24 Å, 1 N at 1.33 to 1.34 Å (O–C–N 122 to 126°) and 1 C at 1.51 to 1.52 Å", "H1, H2, H6, H7, H8, H10, H12, H14 and H15": "1 C at 1.08 to 1.10 Å", "H3 and H5": "1 O at 0.97 to 0.98 Å, facing 1 O at 1.76 to 1.91 Å (O–H···O 174 to 176°)", "H4, H13, H16 and H17": "1 N at 1.02 to 1.04 Å, facing 1 O at 1.75 to 1.87 Å (N–H···O 158 to 165°)", "H9": "1 N at 1.04 Å, facing 1 N at 1.78 Å (N–H···N 169°)", "H11": "1 N at 1.05 Å, facing 1 O at 1.72 Å (N–H···O 161°)", "O1": "2 H at 0.97 and 0.98 Å (107° apart)", "O2, O3, O4 and O5": "1 C at 1.24 to 1.28 Å", "N1, N3 and N5": "1 H at 1.02 to 1.04 Å and 2 C at 1.33 to 1.44 Å (C–N–C 108 to 122°)", "N2": "2 C at 1.32 and 1.38 Å (106° apart)", "N4": "3 H (1 at 1.03, 1 at 1.04 and 1 at 1.05 Å) and 1 C at 1.48 Å"}, "lowest_mixture_of_other_formulas": [{"formula": "NH4CH2O2N", "space_group": "Ibam", "share_of_atoms": 0.595, "formation_energy_eV_per_atom": -0.731, "structure_is_from": "the Materials Project"}, {"formula": "C", "share_of_atoms": 0.216}, {"formula": "NH3·H2O", "space_group": "Pbca", "share_of_atoms": 0.189, "formation_energy_eV_per_atom": -0.675}], "energy_above_that_mixture_meV_per_atom": 135}, "measured": ["The calculation began from the structure of COD 1567991 (Thursch et al., Soft matter, 2023, doi:10.1039/d2sm01082h)."], "notes_on_the_results": {"notes": ["DFT reaches this structure both by itself and after a learned potential has taken the relaxation's first steps. No distortion of lower symmetry was looked for, except any that an order of spins or orbitals brings, so the crystal may be unstable against one.", "The crystal's relaxation moved far from the starting structure.", "The strongest bonds, judged by their lengths, form separate C₁₀H₁₅O₄N₅ and H₂O groups, and the shortest contact between those is H–O at 1.72 Å. That joins two of one kind of part, and not parts of different kinds. Between atoms other than H it is O–N at 2.73 Å.", "No moments survive from a start with parallel spins.", "The band gap is indirect, from a point near k = (0, 0.48, 0) to the zone-boundary point k = (0, 0, 0.5). The least direct gap lies at a point near k = (0, 0.45, 0). Here k is in the reciprocal axes of the conventional cell."]}, "run_times": {"relaxation_and_ground_state": ["The learned potential PET-MAD, first guess at the structure, which DFT may not use (74 atoms): 78 s on 4 vCPUs (AMD EPYC).", "r²SCAN+rVV10 single point, 2 runs (74 atoms, 16 k-points, spin-polarised): 14 to 31 s each on 16 vCPUs.", "r²SCAN+rVV10 relaxation, 4 runs (74 atoms): from 24 s (12 k-points, 7 steps) to 67 s (60 k-points, 2 steps) on 16 vCPUs, summing to 2.9 min.", "r²SCAN+rVV10 single point with band energies, 6 runs (74 atoms, 16 k-points): from 13 s (bands at 19 k-points) to 42 s (bands at 40 k-points) on 16 vCPUs, summing to 2.9 min.", "Together these used 1.8 vCPU-hours."]}}